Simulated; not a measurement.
{"formula": "C8H8Cl2N4Pd", "space_group": "P-1", "property": "orbital make-up of the electronic states", "method": {"name": "r²SCAN+rVV10, with Löwdin's projections of the states", "program": "our DFT code", "known_error": "In our tests on 61 crystals, our DFT code and VASP agreed within 0.05 eV on a centre and 1 point on a share nine times in ten, but another choice of orbitals often changes a share by 10 to 60% of itself, and typically moves a centre by 0.1 eV, or by 0.3 for an early metal's d and 0.7 for a metal's p."}, "notes": ["Our DFT code projects the states on free atoms' orbitals, made orthogonal by Löwdin's method, and our own script averages over energy, so counts and shares are approximate.", "A shell's centre is the mean energy of the middle 80% of its filled states, over all its element's atoms, and its marks are the means around their 10% and 90% points. Its count includes its share of the bonds, so a formally empty shell has one too.", "What a shell has below the lowest energy that is counted, as in the 2s bands of N, O and F, is left out, so its count can be short.", "Energies are from the valence-band top, and states are counted down to −12 eV. A shell may have gaps between its marks, so its centre is a mean and needn't be a level. Weight in a distant band can pull a mark far out, and the centre too.", "The shares of the highest filled and the lowest empty state are means over any states that are degenerate with them. Those within 0.3 eV can differ, since a flatter band nearby can outweigh that state.", "The rest of the states lies in shells that aren't named, such as most elements' outer s, or in no orbital, as between the atoms. Most metals' empty p shells aren't projected on, so their neighbours' counts and shares take in part of that weight.", "The remaining notes are on the crystal's structure and ground state.", "In a crystal of molecules, the gap in r²SCAN+rVV10 was typically 35 to 45% narrower than by G₀W₀ in our tests."], "structure": {"cell": {"a": 7.991, "b": 8.414, "c": 9.478, "alpha": 83.86, "beta": 65.37, "gamma": 62.99}, "sites": [["Pd", "1a", 0, 0, 0], ["Pd", "1g", 0, 0.5, 0.5], ["C", "2i", 0.1626, 0.1263, 0.3859], ["C", "2i", 0.1978, 0.6204, 0.0421], ["C", "2i", 0.2094, 0.5042, 0.7865], ["C", "2i", 0.2547, 0.9409, 0.3859], ["C", "2i", 0.2765, 0.4367, 0.0119], ["C", "2i", 0.2867, 0.9909, 0.6123], ["C", "2i", 0.2814, 0.3763, 0.8801], ["C", "2i", 0.3184, 0.8703, 0.5028], ["N", "2i", 0.1259, 0.7344, 0.9485], ["N", "2i", 0.1354, 0.232, 0.4968], ["N", "2i", 0.1318, 0.6794, 0.8204], ["N", "2i", 0.1967, 0.1678, 0.6098], ["H", "2i", 0.106, 0.1914, 0.2988], ["H", "2i", 0.1896, 0.6787, 0.1424], ["H", "2i", 0.2116, 0.467, 0.6793], ["H", "2i", 0.273, 0.8581, 0.2954], ["H", "2i", 0.3329, 0.3469, 0.0902], ["H", "2i", 0.3358, 0.9457, 0.7065], ["H", "2i", 0.3364, 0.2351, 0.8514], ["H", "2i", 0.3905, 0.7275, 0.5112], ["Cl", "2i", 0.3046, 0.9631, 0.0003], ["Cl", "2i", 0.3235, 0.4886, 0.3625]], "relaxed_in": "r²SCAN+rVV10", "starting_structure": "a measured one from the Crystallography Open Database"}, "values": {"filled_shells": {"Pd 4d": {"electrons_per_atom": 8.7, "centre_eV": -1.66, "lower_mark_eV": -4.6, "upper_mark_eV": -0.2}, "C 2p": {"electrons_per_atom": 2.7, "centre_eV": -5.42, "lower_mark_eV": -9.8, "upper_mark_eV": -2.1}, "N 2p": {"electrons_per_atom": 3.0, "centre_eV": -4.62, "lower_mark_eV": -8.6, "upper_mark_eV": -1.4}, "H 1s": {"electrons_per_atom": 0.7, "centre_eV": -6.26, "lower_mark_eV": -9.6, "upper_mark_eV": -3.5}, "Cl 3p": {"electrons_per_atom": 5.5, "centre_eV": -1.69, "lower_mark_eV": -3.7, "upper_mark_eV": -0.3}}, "shares_within_0.3_eV_of_the_valence_band_top_percent": {"Pd 4d": 52, "Cl 3p": 38, "N 2p": 3, "C 2p": 2, "the rest": 5}, "shares_within_0.3_eV_of_the_conduction_band_bottom_percent": {"C 2p": 40, "N 2p": 39, "Pd 4d": 10, "Cl 3p": 5, "the rest": 6}, "shares_of_the_highest_filled_state_percent": {"Cl 3p": 49, "Pd 4d": 48, "C 2p": 1, "the rest": 1}, "shares_of_the_lowest_empty_state_percent": {"C 2p": 41, "N 2p": 40, "Pd 4d": 9, "Cl 3p": 5, "the rest": 5}}, "ground_state": {"method": "r²SCAN+rVV10", "program": "our DFT code", "energy_above_hull_meV_per_atom": 332, "magnetic_order": "none"}, "run_times": {"this_property": ["Our DFT code, r²SCAN+rVV10 single point with density of states (46 atoms, 48 k-points, 504-point k-mesh for the density of states): 2.3 min on 16 vCPUs (AMD EPYC)."]}}